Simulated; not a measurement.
{"formula": "Sr4As2Se", "space_group": "Fd-3m", "property": "refractive index and optical absorption", "method": {"name": "r²SCAN+rVV10 by independent particles, moved to HSE06's gap, without excitons, local fields, phonons or spin–orbit coupling", "program": "dft", "known_error": "In our tests on 54 crystals with direct gaps over 1.2 eV, it missed the refractive index measured below the gap by 3% on average, while Abbe numbers were about a quarter too high, and absorption near the edge was often only half the measured."}, "notes": ["The onsets share the error of HSE06's gap. In our tests on 150 semiconductors to which it gave 1 to 4 eV, HSE06 missed the measured gap by 0.3 eV on average, and was up to about 1 eV too narrow in ionic ones.", "The remaining notes are on the crystal's structure and ground state.", "The gap in r²SCAN+rVV10 is typically 20 to 30% too narrow, by our tests."], "caution": "Some of these results are doubtful; see the notes after them.", "structure": {"origin_choice": 2, "cell": {"a": 12.915}, "sites": [["Sr", "32e", 0.2375, 0.2375, 0.2375], ["As", "16c", 0, 0, 0], ["Se", "8b", 0.375, 0.375, 0.375]], "relaxed_in": "r²SCAN+rVV10", "starting_structure": "a calculated one from the Alexandria database"}, "values": {"refractive_index_at_long_wavelengths": 2.29, "electronic_permittivity": 5.23, "refractive_index_at_589_nm": 2.54, "abbe_number": null, "onset_of_direct_absorption_at_1_per_μm_eV": 2.61, "onset_above_band_gap_eV": 1.02, "onset_of_direct_absorption_at_10_per_μm_eV": 2.83, "direct_absorption_at_589_nm_per_μm": 0.47, "efficiency_of_an_ideal_solar_cell_0.5_μm_thick_by_direct_absorption_percent": 14.8}, "ground_state": {"method": "r²SCAN+rVV10", "program": "dft", "energy_above_hull_meV_per_atom": 127, "magnetic_order": "none"}, "notes_on_the_results": {"notes": ["Every transition is moved up by 0.40 eV, which makes the least direct gap 1.58 eV, as in HSE06. That is also its band gap.", "The transition across r²SCAN+rVV10's least direct gap, at Γ, is weak: its Kane energy 2|p|²/m is 0.43 eV, as a mean over polarisations. That is summed over the 3 transitions within about 0.03 eV of the lowest. The first transition at that point whose mean Kane energy is 1 eV or more lies 1.02 eV higher.", "Direct absorption that is under 1 per μm, but can still matter in a thick piece, begins at the least direct gap of 1.58 eV.", "Up to 9 eV, the mean ε₂, smoothed by 0.1 eV, has 5 peaks, of which the lowest in energy and the most prominent are 7.9 at 3.6 eV, 5.8 at 4.8 eV, 7.3 at 5.3 eV and 4.8 at 6.4 eV.", "Light of 589 nm lies above the direct gap, so the index there is the real part of a complex one, which we haven't tested and which can change fast with the wavelength. The index rises by 0.3533 from 656 to 486 nm, for an Abbe number of 4.4, which doesn't count, since the crystal absorbs at or near those wavelengths.", "Sunlight (AM1.5G) offers 26.1 mA/cm² above the band gap of 1.58 eV, of which a film 500 nm thick on a mirror, with no reflection at its front, absorbs 12.7. With only the radiative loss of a perfect absorber with that gap, a film's efficiency would be 14.8%.", "Spin–orbit coupling, which is left out, narrows the band gap by 0.06 eV, and may move the onsets by as much."]}, "run_times": {"this_property": ["HSE06 single point with band energies (14 atoms, 3×3×3 k-mesh, bands at 3 k-points): 26 s on 16 vCPUs (AMD EPYC).", "r²SCAN+rVV10 single point with independent-particle optics (14 atoms, 3×3×3 k-mesh, 217 bands, k·p interpolation between the k-points): 79 s on 4 vCPUs (AMD EPYC).", "r²SCAN+rVV10 single point with independent-particle optics (14 atoms, 3×3×3 k-mesh, 1 k-point for the optics, 65 empty bands): 43 s on 4 vCPUs (AMD EPYC).", "Together these used 15 vCPU-minutes."]}}